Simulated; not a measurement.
{"formula": "SrWON2", "space_group": "P1", "property": "point defect", "of": {"defect": "Sr on W's site", "site": ["W", "1a", 0.6352, 0.6164, 0.1075]}, "method": {"name": "r²SCAN supercell at one k-point, searched from several starting structures in PBEsol, relaxed in VASP, given its energies by single points in our DFT code, corrected for its size, and set against HSE06's band edges", "program": "VASP 6.6.1 for the supercells' structures, with our DFT code for their energies, our DFT code for the band edges and the permittivity, and pydefect 0.10.1 for the correction", "known_error": "This sort of defect wasn't checked systematically, but donors' levels deeper than 0.1 eV were 0.4 eV from measured ones on average, and anion vacancies' 0.6 eV; formation energies were 0.5 eV off for Schottky and Frenkel pairs, nearly all in halides, and a like calculation of neutral oxygen vacancies was 0.8 eV off. All those tests but the oxygen vacancies' had VASP's energies for the supercells, and not our DFT code's. The cells weren't relaxed again in our DFT code, which would usually change the energies only slightly. A capture's relaxation and emission peak are more sensitive to that."}, "notes": ["This Sr has no valence electron left to give once the defect's charge is −4, so at −2 and 0 the further holes are on the host's atoms. Only the nearest neighbours are listed, so longer bonds may be left out."], "values": {"host_band_gap_eV": 1.41, "stable_charges": null, "transition_levels": [{"charges": "0/-1", "above_valence_band_eV": null, "below_conduction_band_eV": null}, {"charges": "-1/-2", "above_valence_band_eV": null, "below_conduction_band_eV": null}, {"charges": "-2/-4", "above_valence_band_eV": null, "below_conduction_band_eV": null}], "formation_energy_with_fermi_level_at_valence_band_top_eV": {"0": null, "-1": null, "-2": null, "-4": 10.31}, "formation_energy_with_fermi_level_in_mid_gap_eV": null, "growth_for_these_energies": {"chemical_potentials_from_elements_at_0_K_eV": {"Sr": -2.44, "W": -0.61}, "in_equilibrium_with": ["solid W₂N₃ from the Materials Project", "solid Sr₃W₂N₆ (structure by analogy)", "solid Sr₂W₂O₃N₃ from our own calculations"]}, "unpaired_electrons": {"0": null, "-1": null, "-2": null, "-4": 0}}, "structure": {"cell": {"a": 5.613, "b": 5.664, "c": 9.802, "alpha": 74.53, "beta": 73.71, "gamma": 60.72}, "sites": [["Sr", "1a", 0, 0, 0], ["Sr", "1a", 0.2345, 0.2729, 0.2445], ["Sr", "1a", 0.4874, 0.5349, 0.4836], ["Sr", "1a", 0.7432, 0.7678, 0.7451], ["W", "1a", 0.1028, 0.1576, 0.6115], ["W", "1a", 0.386, 0.3946, 0.8575], ["W", "1a", 0.6352, 0.6164, 0.1075], ["W", "1a", 0.8409, 0.9211, 0.3731], ["O", "1a", 0.2469, 0.7507, 0.2658], ["O", "1a", 0.2693, 0.1867, 0.7797], ["O", "1a", 0.4949, 0.0039, 0.036], ["O", "1a", 0.773, 0.7159, 0.2675], ["N", "1a", 0.0091, 0.5044, 0.5214], ["N", "1a", 0.2609, 0.7146, 0.7431], ["N", "1a", 0.4762, 0.5272, 0.0013], ["N", "1a", 0.5114, 1.0057, 0.5053], ["N", "1a", 0.7396, 0.2472, 0.2466], ["N", "1a", 0.7596, 0.2258, 0.7665], ["N", "1a", 0.9836, 0.507, 1.0007], ["N", "1a", 0.9972, 0.029, 0.4967]], "relaxed_in": "r²SCAN", "starting_structure": "a calculated one from the Open Quantum Materials Database"}, "ground_state": {"method": "r²SCAN", "program": "our DFT code", "energy_above_hull_meV_per_atom": 0, "magnetic_order": "none"}, "notes_on_the_results": {"notes": ["Charges from 0 to −4 were calculated, in a supercell of 60 atoms whose images lie 9.7 Å apart. There, at one mean-value k-point, away from Γ, VASP relaxed 18 defect structures with PBEsol, and then, with r²SCAN, the best at each charge that the defect held. A relaxation stops, often at its first step in the second functional, once it is predicted to gain under 4 meV more in the first or 8 meV in the second, and that gain is counted. One that runs out of steps may have up to 50 meV left. The size correction (after Kumagai and Oba) uses a static permittivity of 26 to 74 by axis. Of three sites it is on the one that is lowest at a charge of −4, by 0.24 and 0.57 eV in PBEsol. Its other charges were started only there, and on another site its levels may differ. Of the four sites that W has, only three were calculated.", "Aligned by the mean electrostatic potential, HSE06's valence-band top lies 0.45 eV below r²SCAN's, and its conduction-band bottom 0.13 eV above r²SCAN's, whose gap is 0.82 eV with the supercell's settings. These values leave out spin–orbit coupling, which narrows the ground state's gap by 0.02 eV. Unless it is said below, a deep level stays put while those edges move, so its depth changes by that edge's shift.", "The formation energies and levels are from single points in our DFT code with r²SCAN, at the same k-point, on the structures that VASP relaxed: the perfect cell's and the defect's at charges of 0, −1, −2 and −4, and also as the trapped hole distorts it. The elements' energies are our DFT code's too, as the chemical potentials are. The structures, the spins, the orbitals that decide which states count and the relaxation that follows a capture are VASP's. So are r²SCAN's own gap and band edges above.", "A charge between −2 and −4 may be stable too.", "At a charge of −4, it has 3 O at 2.25 to 2.30 Å and 3 N at 2.33 to 2.36 Å, where W had 3 N at 1.82 to 2.07 Å and 3 O at 1.93 to 2.23 Å. At a charge of −2, it has 3 O at 2.27 to 2.51 Å and 3 N at 2.37 to 2.44 Å, where W had 3 N at 1.82 to 2.07 Å and 3 O at 1.93 to 2.23 Å, and lies 0.4 Å off the site, and one N atom has moved 1.3 Å away from the defect's site, and two N have formed a bond of 1.39 Å. At a charge of −1, with one unpaired electron and 58% of the atoms' spin on two N, it has 3 O at 2.27 to 2.50 Å and 3 N at 2.36 to 2.50 Å, where W had 3 N at 1.82 to 2.07 Å and 3 O at 1.93 to 2.23 Å, and lies 0.4 Å off the site, and one N atom has moved 1.4 Å away from the defect's site, and two N have formed a bond of 1.33 Å. At a charge of 0, it has 3 O at 2.27 to 2.49 Å and 3 N at 2.36 to 2.60 Å, where W had 3 N at 1.82 to 2.07 Å and 3 O at 1.93 to 2.23 Å, and lies 0.4 Å off the site, and one N atom has moved 1.4 Å away from the defect's site, and two N have formed a bond of 1.26 Å.", "By these energies the crystal can't form from N₂ and O₂ at 1000 K and 1 bar (−1.03 eV for N and −1.10 eV for O), so the growth that needs the least of those gases is taken, whether or not it is the best.", "No run was made at a positive charge, since the search stops where PBEsol shows no level of the defect's own for more holes, so such a state isn't ruled out.", "With two or more holes, this defect may have a lower structure than the search found, since the atoms around it can then bond or move in more ways than were tried. So the values that this is likeliest to change aren't given, and the others are for the structures that were found.", "At some charges this defect may be lower with a carrier that traps itself beside it, since such a trap wasn't sought at every charge. So the values that this is likeliest to change aren't given, and the others are for the structures that were found.", "The remaining notes are on the crystal's structure and ground state.", "At its size, the gap in r²SCAN is typically 20 to 40% too narrow, by our tests, and can be under half the real one."]}, "run_times": {"this_property": ["Our DFT code, r²SCAN single point (20 atoms, 32 k-points): 16 s on 4 vCPUs (AMD EPYC).", "Our DFT code, HSE06 single point with band energies (20 atoms, 75 k-points, bands at 1 k-point): 3.2 min on 32 vCPUs (AMD EPYC).", "Our DFT code, r²SCAN single point with band energies (20 atoms, 75 k-points, bands at 4 k-points): 12 s on 16 vCPUs (AMD EPYC).", "Our DFT code, r²SCAN DFPT Γ-point phonons, permittivity and Born charges with their ground state (20 atoms, 108 k-points, further k-points of its own for the field's response): 4.7 min on 16 vCPUs (AMD EPYC).", "pydefect, finite-size charge corrections, 29 runs: 2 to 4 s each on 4 vCPUs, summing to 70 s.", "Our DFT code, r²SCAN single point, 6 runs (60 atoms, 1 k-point): from 25 s to 45 s (both of those: charged cell) on 4 vCPUs (Intel Xeon), summing to 3.2 min.", "Our DFT code, r²SCAN single point with band energies (20 atoms, 75 k-points, bands at 13 k-points): 95 s on 4 vCPUs (Intel Xeon).", "Its runs, timed or not, include those on the perfect crystal, and any on an element, but not those behind its hull of competing phases."]}}